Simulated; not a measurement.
{"formula": "Cs2MgVCl6", "space_group": "P-3m1", "property": "effective masses", "method": {"name": "r²SCAN+U+rVV10 without spin–orbit coupling or phonons, as the bare bands' conductivity masses, averaged over each edge's carriers at 300 K", "program": "The DFT code and BoltzTraP2 26.3.1"}, "notes": ["A carrier's mass is the harmonic mean over directions.", "The distance to the next band is the least at one k-point, among the states within 0.1 eV of the edge.", "The masses are averaged over magnetic domains.", "The moments are held in their order, which a real crystal may have lost at 300 K. Another order, even of nearly the same energy, can halve or double a heavy mass.", "Values are capped at 50 mₑ. A heavier mass is only rough, and the interpolation's noise can make it far too light.", "These masses can depend strongly on the U, and with the same U two codes differed by a quarter in one of our tests. Real carriers in such a crystal may hop as small polarons, which are left out.", "The remaining notes are on the crystal's structure and ground state.", "In our tests on five chlorides and bromides, the gap in r²SCAN with a U was up to 1.5 eV too narrow.", "r²SCAN+U+rVV10 can choose the wrong magnetic order, or give one to a crystal that really has none."], "caution": "Some of these results are doubtful; see the notes after them.", "values": {"electron_mass_mₑ": 8.5, "electron_masses_by_direction_mₑ": {"in the ab plane": 6.0, "along c": 46}, "electron_density_of_states_mass_mₑ": 12, "effective_density_of_conduction_states_at_300_K_per_cm3": 1e+21, "distance_to_the_next_conduction_band_of_its_spin_eV": 0.0, "hole_mass_mₑ": 39, "hole_masses_by_direction_mₑ": {"in the ab plane": 26, "along c": "over 50"}, "hole_density_of_states_mass_mₑ": 21, "effective_density_of_valence_states_at_300_K_per_cm3": 2.5e+21, "distance_to_the_next_valence_band_of_its_spin_eV": 0.0}, "structure": {"cell": {"a": 7.178, "c": 6.103}, "sites": [["Cs", "2d", "1/3", "2/3", 0.2553], ["Mg", "1a", 0, 0, 0], ["V", "1b", 0, 0, 0.5], ["Cl", "6i", 0.1586, 0.8414, 0.7498]], "relaxed_in": "r²SCAN+U+rVV10 (U = 1 eV on V)", "starting_structure": "a calculated one, made by putting other elements into a structure from the Materials Project or the Crystallography Open Database and relaxing it with the learned potential PET-OMat"}, "ground_state": {"method": "r²SCAN+U+rVV10", "program": "dft", "energy_above_hull_meV_per_atom": 6, "magnetic_order": "antiferromagnetic"}, "notes_on_the_results": {"notes": ["Holes: 26.4 mₑ in the ab plane and 1000 along c, with a harmonic mean of 39.1. Their density-of-states mass, with all bands and valleys, is 21.4 mₑ. At the edge's own wavevector, the next band of its spin lies 0.05 eV lower. Among the states within 0.1 eV of the edge, that vertical distance falls to zero.", "The magnetic cell is twice as large as the crystal's primitive cell. That folds the bands, so the next band can be the same one, brought from another wavevector.", "A check of the slopes at some points suggests that the interpolation makes the holes about 9% too heavy."], "on_the_method": {"known_error": "We have no test on magnets or on bands as narrow as its electrons' and holes', whose masses depend strongly on the functional and the U, and whose real carriers often hop as small polarons."}}, "run_times": {"this_property": ["r²SCAN+U+rVV10 single point with band energies, 6 runs (20 atoms, 108 k-points, spin-polarised): from 21 s (bands at 1 k-point) to 2.2 min (bands at 320 k-points) on 16 vCPUs, summing to 6.2 min.", "BoltzTraP2, band interpolation and Boltzmann transport (20 atoms, 10 bands, 223 irreducible k-points): 6 s on 4 vCPUs (AMD EPYC).", "Together these used 1.7 vCPU-hours."]}}